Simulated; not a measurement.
{"series": "dissociative adsorption, as the crystal changes (reaction: GeCl₄(g) → GeCl₃* + Cl*; face: (001)-2×1; cover of the other sites: H; site: the two atoms of one dimer)", "what_changes": "the crystal", "about": "These values are gathered from the members' own records, and the series may have further members that aren't given here. A pair of members is compared in the methods that have both. The methods disagree on it if two put it in opposite orders, each by more than any stated margin, and it's otherwise too close to tell if one is within that margin. Signs are counted likewise. A percentage is null where the mean size is within the margin. Agreement between methods doesn't show that they're right.", "quantities": [{"quantity": "the barrier from the lowest earlier minimum on the surface to the saddle, in eV", "methods_and_checks": ["Plane-wave PAW DFT on slabs in the DFT code, with no zero-point terms. A learned potential proposed the structures, r²SCAN+rVV10 converged them, and any other method is a single point on those. This sort of step missed our check against measurements. Against 3 measured activation energies of hydrides' and HCl's sticking on Si(001) and Ge(001), with zero-point terms added and the lowest of our mechanisms for each, r²SCAN+rVV10 was off by 0.33 eV on average (98% of their mean size), and too low in each. On the same structures the error was 0.26 eV (77%) in HSE06-D3(BJ), 0.21 eV (62%) in rev-vdW-DF2, 0.19 eV (57%) in RPBE. An apparent activation energy of sticking is only a rough measure of the saddle's energy from the gas. RPBE has no dispersion term, so can put a state that dispersion binds, as it does a large adsorbed molecule, far too high. The methods' agreement is therefore also counted without it. A value “on a cluster” is a hybrid's on the slab, corrected to the named method on a cluster that is cut from it, and so isn't independent of that hybrid's."], "members": [{"member": "Ge, at the two atoms of one dimer (bare Ge and bare Ge)", "r²SCAN+rVV10": 0.21, "HSE06-D3(BJ)": 0.25, "rev-vdW-DF2": 0.19, "RPBE": 0.17, "ωB97M-V on a cluster": 0.32}, {"member": "Si, at the two atoms of one dimer (bare Si and bare Si)", "r²SCAN+rVV10": 0.09, "HSE06-D3(BJ)": 0.1, "rev-vdW-DF2": 0.04, "RPBE": 0.14, "ωB97M-V on a cluster": 0.15}], "agreement": {"margin": 0.03, "all methods but RPBE and ωB97M-V on a cluster": {"on_each_member's_sign": {"agree": 2, "disagree": 0}, "on_each_pair's_order": {"agree": 1, "disagree": 0}}, "all methods": {"on_each_member's_sign": {"agree": 2, "disagree": 0}, "on_each_pair's_order": {"agree": 0, "disagree": 0, "too_close_to_tell": 1}}, "HSE06-D3(BJ) against r²SCAN+rVV10": {"on_each_member's_sign": {"agree": 2, "disagree": 0}, "on_each_pair's_order": {"agree": 1, "disagree": 0}, "mean_difference": 0.025, "mean_absolute_difference_as_percent_of_the_mean_size": 16.7, "mean_absolute_difference_in_changes_between_members_as_percent_of_their_mean_size": 25.0}, "rev-vdW-DF2 against r²SCAN+rVV10": {"on_each_member's_sign": {"agree": 2, "disagree": 0}, "on_each_pair's_order": {"agree": 1, "disagree": 0}, "mean_difference": -0.035, "mean_absolute_difference_as_percent_of_the_mean_size": 23.3, "mean_absolute_difference_in_changes_between_members_as_percent_of_their_mean_size": 25.0}, "RPBE against r²SCAN+rVV10": {"on_each_member's_sign": {"agree": 2, "disagree": 0}, "on_each_pair's_order": {"agree": 0, "disagree": 0, "too_close_to_tell": 1}, "mean_difference": 0.005, "mean_absolute_difference_as_percent_of_the_mean_size": 30.0, "mean_absolute_difference_in_changes_between_members_as_percent_of_their_mean_size": 75.0}, "ωB97M-V on a cluster against r²SCAN+rVV10": {"on_each_member's_sign": {"agree": 2, "disagree": 0}, "on_each_pair's_order": {"agree": 1, "disagree": 0}, "mean_difference": 0.085, "mean_absolute_difference_as_percent_of_the_mean_size": 56.7, "mean_absolute_difference_in_changes_between_members_as_percent_of_their_mean_size": 41.7}}}, {"quantity": "the largest rise on the whole way from the reactants to the products, any desorption included, in eV", "methods_and_checks": ["Plane-wave PAW DFT on slabs in the DFT code, with no zero-point terms. A learned potential proposed the structures, r²SCAN+rVV10 converged them, and any other method is a single point on those. This sort of step missed our check against measurements. Against 3 measured activation energies of hydrides' and HCl's sticking on Si(001) and Ge(001), with zero-point terms added and the lowest of our mechanisms for each, r²SCAN+rVV10 was off by 0.33 eV on average (98% of their mean size), and too low in each. On the same structures the error was 0.26 eV (77%) in HSE06-D3(BJ), 0.21 eV (62%) in rev-vdW-DF2, 0.19 eV (57%) in RPBE. An apparent activation energy of sticking is only a rough measure of the saddle's energy from the gas. RPBE has no dispersion term, so can put a state that dispersion binds, as it does a large adsorbed molecule, far too high. The methods' agreement is therefore also counted without it. A value “on a cluster” is a hybrid's on the slab, corrected to the named method on a cluster that is cut from it, and so isn't independent of that hybrid's."], "members": [{"member": "Ge, at the two atoms of one dimer (bare Ge and bare Ge)", "r²SCAN+rVV10": 0.21, "HSE06-D3(BJ)": 0.25, "rev-vdW-DF2": 0.19, "RPBE": 0.46, "ωB97M-V on a cluster": 0.32}, {"member": "Si, at the two atoms of one dimer (bare Si and bare Si)", "r²SCAN+rVV10": 0.09, "HSE06-D3(BJ)": 0.1, "rev-vdW-DF2": 0.04, "RPBE": 0.34, "ωB97M-V on a cluster": 0.15}], "agreement": {"margin": 0.03, "all methods but RPBE and ωB97M-V on a cluster": {"on_each_member's_sign": {"agree": 2, "disagree": 0}, "on_each_pair's_order": {"agree": 1, "disagree": 0}}, "all methods": {"on_each_member's_sign": {"agree": 2, "disagree": 0}, "on_each_pair's_order": {"agree": 1, "disagree": 0}}, "HSE06-D3(BJ) against r²SCAN+rVV10": {"on_each_member's_sign": {"agree": 2, "disagree": 0}, "on_each_pair's_order": {"agree": 1, "disagree": 0}, "mean_difference": 0.025, "mean_absolute_difference_as_percent_of_the_mean_size": 16.7, "mean_absolute_difference_in_changes_between_members_as_percent_of_their_mean_size": 25.0}, "rev-vdW-DF2 against r²SCAN+rVV10": {"on_each_member's_sign": {"agree": 2, "disagree": 0}, "on_each_pair's_order": {"agree": 1, "disagree": 0}, "mean_difference": -0.035, "mean_absolute_difference_as_percent_of_the_mean_size": 23.3, "mean_absolute_difference_in_changes_between_members_as_percent_of_their_mean_size": 25.0}, "RPBE against r²SCAN+rVV10": {"on_each_member's_sign": {"agree": 2, "disagree": 0}, "on_each_pair's_order": {"agree": 1, "disagree": 0}, "mean_difference": 0.25, "mean_absolute_difference_as_percent_of_the_mean_size": 166.7, "mean_absolute_difference_in_changes_between_members_as_percent_of_their_mean_size": 0.0}, "ωB97M-V on a cluster against r²SCAN+rVV10": {"on_each_member's_sign": {"agree": 2, "disagree": 0}, "on_each_pair's_order": {"agree": 1, "disagree": 0}, "mean_difference": 0.085, "mean_absolute_difference_as_percent_of_the_mean_size": 56.7, "mean_absolute_difference_in_changes_between_members_as_percent_of_their_mean_size": 41.7}}}, {"quantity": "the saddle's energy from the gas, in eV", "methods_and_checks": ["Plane-wave PAW DFT on slabs in the DFT code, with no zero-point terms. A learned potential proposed the structures, r²SCAN+rVV10 converged them, and any other method is a single point on those. This sort of step missed our check against measurements. Against 3 measured activation energies of hydrides' and HCl's sticking on Si(001) and Ge(001), with zero-point terms added and the lowest of our mechanisms for each, r²SCAN+rVV10 was off by 0.33 eV on average (98% of their mean size), and too low in each. On the same structures the error was 0.26 eV (77%) in HSE06-D3(BJ), 0.21 eV (62%) in rev-vdW-DF2, 0.19 eV (57%) in RPBE. An apparent activation energy of sticking is only a rough measure of the saddle's energy from the gas. RPBE has no dispersion term, so can put a state that dispersion binds, as it does a large adsorbed molecule, far too high. The methods' agreement is therefore also counted without it. A value “on a cluster” is a hybrid's on the slab, corrected to the named method on a cluster that is cut from it, and so isn't independent of that hybrid's."], "members": [{"member": "Ge, at the two atoms of one dimer (bare Ge and bare Ge)", "r²SCAN+rVV10": -0.25, "HSE06-D3(BJ)": -0.38, "rev-vdW-DF2": -0.23, "RPBE": 0.46, "ωB97M-V on a cluster": -0.29}, {"member": "Si, at the two atoms of one dimer (bare Si and bare Si)", "r²SCAN+rVV10": -0.31, "HSE06-D3(BJ)": -0.47, "rev-vdW-DF2": -0.37, "RPBE": 0.34, "ωB97M-V on a cluster": -0.4}], "agreement": {"margin": 0.03, "all methods but RPBE and ωB97M-V on a cluster": {"on_each_member's_sign": {"agree": 2, "disagree": 0}, "on_each_pair's_order": {"agree": 1, "disagree": 0}}, "all methods": {"on_each_member's_sign": {"agree": 0, "disagree": 2}, "on_each_pair's_order": {"agree": 1, "disagree": 0}}, "HSE06-D3(BJ) against r²SCAN+rVV10": {"on_each_member's_sign": {"agree": 2, "disagree": 0}, "on_each_pair's_order": {"agree": 1, "disagree": 0}, "mean_difference": -0.145, "mean_absolute_difference_as_percent_of_the_mean_size": 51.8, "mean_absolute_difference_in_changes_between_members_as_percent_of_their_mean_size": 50.0}, "rev-vdW-DF2 against r²SCAN+rVV10": {"on_each_member's_sign": {"agree": 2, "disagree": 0}, "on_each_pair's_order": {"agree": 1, "disagree": 0}, "mean_difference": -0.02, "mean_absolute_difference_as_percent_of_the_mean_size": 14.3, "mean_absolute_difference_in_changes_between_members_as_percent_of_their_mean_size": 133.3}, "RPBE against r²SCAN+rVV10": {"on_each_member's_sign": {"agree": 0, "disagree": 2}, "on_each_pair's_order": {"agree": 1, "disagree": 0}, "mean_difference": 0.68, "mean_absolute_difference_as_percent_of_the_mean_size": 242.9, "mean_absolute_difference_in_changes_between_members_as_percent_of_their_mean_size": 100.0}, "ωB97M-V on a cluster against r²SCAN+rVV10": {"on_each_member's_sign": {"agree": 2, "disagree": 0}, "on_each_pair's_order": {"agree": 1, "disagree": 0}, "mean_difference": -0.065, "mean_absolute_difference_as_percent_of_the_mean_size": 23.2, "mean_absolute_difference_in_changes_between_members_as_percent_of_their_mean_size": 83.3}}}, {"quantity": "the adsorption energy, in eV", "methods_and_checks": ["Plane-wave PAW DFT on slabs in the DFT code, with no zero-point terms. A learned potential proposed the structures, r²SCAN+rVV10 converged them, and any other method is a single point on those. This sort of step missed our check against measurements. Against 3 measured activation energies of hydrides' and HCl's sticking on Si(001) and Ge(001), with zero-point terms added and the lowest of our mechanisms for each, r²SCAN+rVV10 was off by 0.33 eV on average (98% of their mean size), and too low in each. On the same structures the error was 0.26 eV (77%) in HSE06-D3(BJ), 0.21 eV (62%) in rev-vdW-DF2, 0.19 eV (57%) in RPBE. An apparent activation energy of sticking is only a rough measure of the saddle's energy from the gas. RPBE has no dispersion term, so can put a state that dispersion binds, as it does a large adsorbed molecule, far too high. The methods' agreement is therefore also counted without it. A value “on a cluster” is a hybrid's on the slab, corrected to the named method on a cluster that is cut from it, and so isn't independent of that hybrid's."], "members": [{"member": "Ge, at the two atoms of one dimer (bare Ge and bare Ge)", "r²SCAN+rVV10": -0.45, "HSE06-D3(BJ)": -0.63, "rev-vdW-DF2": -0.43, "RPBE": 0.29, "ωB97M-V on a cluster": -0.6}, {"member": "Si, at the two atoms of one dimer (bare Si and bare Si)", "r²SCAN+rVV10": -0.4, "HSE06-D3(BJ)": -0.57, "rev-vdW-DF2": -0.41, "RPBE": 0.2, "ωB97M-V on a cluster": -0.54}], "agreement": {"margin": 0.03, "all methods but RPBE and ωB97M-V on a cluster": {"on_each_member's_sign": {"agree": 2, "disagree": 0}, "on_each_pair's_order": {"agree": 0, "disagree": 0, "too_close_to_tell": 1}}, "all methods": {"on_each_member's_sign": {"agree": 0, "disagree": 2}, "on_each_pair's_order": {"agree": 0, "disagree": 1}}, "HSE06-D3(BJ) against r²SCAN+rVV10": {"on_each_member's_sign": {"agree": 2, "disagree": 0}, "on_each_pair's_order": {"agree": 1, "disagree": 0}, "mean_difference": -0.175, "mean_absolute_difference_as_percent_of_the_mean_size": 41.2, "mean_absolute_difference_in_changes_between_members_as_percent_of_their_mean_size": 20.0}, "rev-vdW-DF2 against r²SCAN+rVV10": {"on_each_member's_sign": {"agree": 2, "disagree": 0}, "on_each_pair's_order": {"agree": 0, "disagree": 0, "too_close_to_tell": 1}, "mean_difference": 0.005, "mean_absolute_difference_as_percent_of_the_mean_size": 3.5, "mean_absolute_difference_in_changes_between_members_as_percent_of_their_mean_size": 60.0}, "RPBE against r²SCAN+rVV10": {"on_each_member's_sign": {"agree": 0, "disagree": 2}, "on_each_pair's_order": {"agree": 0, "disagree": 1}, "mean_difference": 0.67, "mean_absolute_difference_as_percent_of_the_mean_size": 157.6, "mean_absolute_difference_in_changes_between_members_as_percent_of_their_mean_size": 280.0}, "ωB97M-V on a cluster against r²SCAN+rVV10": {"on_each_member's_sign": {"agree": 2, "disagree": 0}, "on_each_pair's_order": {"agree": 1, "disagree": 0}, "mean_difference": -0.145, "mean_absolute_difference_as_percent_of_the_mean_size": 34.1, "mean_absolute_difference_in_changes_between_members_as_percent_of_their_mean_size": 20.0}}}, {"quantity": "the reaction energy, in eV", "methods_and_checks": ["Plane-wave PAW DFT on slabs in the DFT code, with no zero-point terms. A learned potential proposed the structures, r²SCAN+rVV10 converged them, and any other method is a single point on those. This sort of step missed our check against measurements. Against 3 measured activation energies of hydrides' and HCl's sticking on Si(001) and Ge(001), with zero-point terms added and the lowest of our mechanisms for each, r²SCAN+rVV10 was off by 0.33 eV on average (98% of their mean size), and too low in each. On the same structures the error was 0.26 eV (77%) in HSE06-D3(BJ), 0.21 eV (62%) in rev-vdW-DF2, 0.19 eV (57%) in RPBE. An apparent activation energy of sticking is only a rough measure of the saddle's energy from the gas. RPBE has no dispersion term, so can put a state that dispersion binds, as it does a large adsorbed molecule, far too high. The methods' agreement is therefore also counted without it. A value “on a cluster” is a hybrid's on the slab, corrected to the named method on a cluster that is cut from it, and so isn't independent of that hybrid's."], "members": [{"member": "Ge, at the two atoms of one dimer (bare Ge and bare Ge)", "r²SCAN+rVV10": -2.53, "HSE06-D3(BJ)": -2.76, "rev-vdW-DF2": -2.22, "RPBE": -1.34, "ωB97M-V on a cluster": -2.68}, {"member": "Si, at the two atoms of one dimer (bare Si and bare Si)", "r²SCAN+rVV10": -3.3, "HSE06-D3(BJ)": -3.53, "rev-vdW-DF2": -3.15, "RPBE": -2.17, "ωB97M-V on a cluster": -3.48}], "agreement": {"margin": 0.03, "all methods but RPBE and ωB97M-V on a cluster": {"on_each_member's_sign": {"agree": 2, "disagree": 0}, "on_each_pair's_order": {"agree": 1, "disagree": 0}}, "all methods": {"on_each_member's_sign": {"agree": 2, "disagree": 0}, "on_each_pair's_order": {"agree": 1, "disagree": 0}}, "HSE06-D3(BJ) against r²SCAN+rVV10": {"on_each_member's_sign": {"agree": 2, "disagree": 0}, "on_each_pair's_order": {"agree": 1, "disagree": 0}, "mean_difference": -0.23, "mean_absolute_difference_as_percent_of_the_mean_size": 7.9, "mean_absolute_difference_in_changes_between_members_as_percent_of_their_mean_size": 0.0}, "rev-vdW-DF2 against r²SCAN+rVV10": {"on_each_member's_sign": {"agree": 2, "disagree": 0}, "on_each_pair's_order": {"agree": 1, "disagree": 0}, "mean_difference": 0.23, "mean_absolute_difference_as_percent_of_the_mean_size": 7.9, "mean_absolute_difference_in_changes_between_members_as_percent_of_their_mean_size": 20.8}, "RPBE against r²SCAN+rVV10": {"on_each_member's_sign": {"agree": 2, "disagree": 0}, "on_each_pair's_order": {"agree": 1, "disagree": 0}, "mean_difference": 1.16, "mean_absolute_difference_as_percent_of_the_mean_size": 39.8, "mean_absolute_difference_in_changes_between_members_as_percent_of_their_mean_size": 7.8}, "ωB97M-V on a cluster against r²SCAN+rVV10": {"on_each_member's_sign": {"agree": 2, "disagree": 0}, "on_each_pair's_order": {"agree": 1, "disagree": 0}, "mean_difference": -0.165, "mean_absolute_difference_as_percent_of_the_mean_size": 5.7, "mean_absolute_difference_in_changes_between_members_as_percent_of_their_mean_size": 3.9}}}]}